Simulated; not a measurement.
{"formula": "Mn2FeReO6", "space_group": "P2_1/c", "property": "magnetic ground state among collinear orders", "method": {"name": "r²SCAN+U (U = 1.7 eV on Mn and 2.5 eV on Fe)", "program": "dft", "known_error": "On oxides and halides with a U in our tests, it told rightly whether a magnet has a net moment or is an antiferromagnet in 158 of 184, missed measured ordered moments by 0.3 μB on average, and gave an order to 10 of 11 that really have none. Its competing phases and elements may have used one too. Put on one zero, their energies agreed within 0.13 meV per atom in nine of ten, but about one magnetic run in fifty ended in another state."}, "notes": ["The moments are spins alone, and a site's is that within a sphere whose radius is about 0.4 of its atom's shortest bond. That holds only a third to three quarters of a 4d or 5d ion's spin.", "The values with spin–orbit coupling rest on a further run, with no atom moved and the spins started along c. All the others leave it out.", "The magnetic orders were compared without spin–orbit coupling, which is strong on Re, and can change which is lowest."], "caution": "Some of these results are doubtful; see the notes after them.", "structure": {"cell": {"a": 5.214, "b": 5.349, "c": 9.351, "beta": 124.26}, "sites": [["Mn", "4e", 0.2373, 0.0487, 0.7462], ["Fe", "2a", 0, 0, 0], ["Re", "2d", 0.5, 0, 0.5], ["O", "4e", 0.1315, 0.1819, 0.4417], ["O", "4e", 0.2546, 0.7023, 0.4246], ["O", "4e", 0.3936, 0.0712, 0.2705]], "relaxed_in": "r²SCAN+U (U = 1.7 eV on Mn and 2.5 eV on Fe)", "starting_structure": "a calculated one from the Materials Project"}, "values": {"magnetic_order": "antiferromagnetic", "kind_of_order_is_decided_in_this_method": true, "net_moment_μB_per_formula_unit": 0.0, "site_moments_μB": {"Mn": [4.14, -4.14], "Fe": [3.43, -3.43], "Re": [0.46, -0.46]}, "with_spin_orbit": {"sizes_of_spin_moments_μB": {"Mn": 4.14, "Fe": 3.43, "Re": 0.43}}, "without_it_on_the_same_k_points": {"sizes_of_spin_moments_μB": {"Mn": 4.14, "Fe": 3.43, "Re": 0.46}}, "list_of_orders": [{"order": "spins opposed in none of the Fe–Mn pairs at 3.07 Å, all of the Mn–Re pairs at 3.24 Å, all of the Mn–Mn pairs at 3.73 Å, all of the Fe–Re pairs at 3.74 Å and none at 3.89 Å", "energy_meV_per_magnetic_atom": -35}, {"order": "spins opposed in half of the Fe–Mn pairs at 3.07 Å, half of the Mn–Re pairs at 3.24 Å, all of the Mn–Mn pairs at 3.73 Å, all of the Fe–Re pairs at 3.74 Å and none at 3.89 Å", "energy_meV_per_magnetic_atom": -33}, {"order": "the ground state's order (spins opposed in all of the Fe–Mn pairs at 3.07 Å, none of the Mn–Re pairs at 3.24 Å, all of the Mn–Mn pairs at 3.73 Å, all of the Fe–Re pairs at 3.74 Å and none at 3.89 Å)", "energy_meV_per_magnetic_atom": -33}, {"order": "Fe opposed to Mn and Re (spins opposed in all of the Fe–Mn pairs at 3.07 Å, none of the Mn–Re pairs at 3.24 Å, none of the Mn–Mn pairs at 3.73 Å, all of the Fe–Re pairs at 3.74 Å and all at 3.89 Å)", "energy_meV_per_magnetic_atom": -23}, {"order": "Mn and Fe opposed to Re (spins opposed in none of the Fe–Mn pairs at 3.07 Å, all of the Mn–Re pairs at 3.24 Å, none of the Mn–Mn pairs at 3.73 Å, all of the Fe–Re pairs at 3.74 Å and all at 3.89 Å) (0.3 μB on Re)", "energy_meV_per_magnetic_atom": -22}, {"order": "Fe and Re opposed to Mn (spins opposed in all of the Fe–Mn pairs at 3.07 Å, all of the Mn–Re pairs at 3.24 Å, none of the Mn–Mn pairs at 3.73 Å, none of the Fe–Re pairs at 3.74 Å and none at 3.89 Å)", "energy_meV_per_magnetic_atom": -19.6}, {"order": "parallel spins", "energy_meV_per_magnetic_atom": 0}]}, "measured": ["Measured: saturation moment per atom 0.5 μB (magnetisation)."], "ground_state": {"method": "r²SCAN+U", "program": "dft", "energy_above_hull_meV_per_atom": 58}, "notes_on_the_results": {"notes": ["By their coarse meshes of k-points, the list's energies can be several meV off.", "Spins are opposed in all of the Fe–Mn pairs at 3.07 Å and in all of the Mn–Re pairs at 3.11 Å. The spins form alternating (010) layers, 2.7 Å apart. The pairs that O bridges at over 140° are Fe–O–Re at 3.73 Å (141°), all opposed.", "This is the lowest state found from 51 collinear starts. The list's distances and energies, per Mn or Fe or Re atom, are from rougher runs with fewer k-points, on the structure relaxed from parallel spins. With the two compared states relaxed and with the full k-points, this state lies 43 meV per Mn or Fe or Re atom below parallel spins. The order that is lowest in the list ends 5.0 meV per Mn or Fe or Re atom above this one. The list leaves out further states, from −32 up.", "The electrons with a U may settle in several states, and this is the lowest that a search found in this cell.", "The crystal has moments on Re, which has no U, and in our tests on such compounds so narrow a gap in r²SCAN+U was typically a seventh of HSE06's."]}}